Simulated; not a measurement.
{"formula": "TiFe2Ni", "space_group": "P4/mmm", "property": "optical response and colour of a metal", "method": {"name": "r²SCAN", "program": "dft", "known_error": "In our tests on 21 metals, its reflectance near 633 nm missed the measured one by 4 percentage points in the median, but by 19 to 28 in copper, TiN and AuAl₂, and in an earlier test by 38 in VN."}, "notes": ["The spectrum is that of independent particles, without local fields or spin–orbit coupling. The free electrons' damping isn't calculated, but taken as 0.1 eV. The transitions between bands are smeared by 0.1 eV, and their lifetimes, which would smooth peaks and dips, are left out.", "A reflectance is a flat surface's at normal incidence, and the colour is that of its mirror reflection in daylight. They and ε are means over polarisations. The film is free-standing and has that mean ε, and the sunlight is AM1.5G. The sphere is far smaller than the wavelength, and a value for a range is a mean over photon energy. The dip is the lowest clear local minimum from 390 to 750 nm, and its place is only rough.", "These are the figures of the magnetic order that is given, and can change much with that order. The plasma energy and colour can be far off if the moments are false.", "The lowest plasmon is taken as the first energy at which ε₁ rises through zero with an ε₂ under 2, or under 5 if that zero is sharp. The strongest peak of energy loss can lie far higher. Over 8 eV ε₁ often grazes zero, so the plasmon can be many eV wide, and another zero could have counted. Its energy hasn't been tested against measurement.", "The remaining notes are on the crystal's structure and ground state.", "r²SCAN puts the magnetic metals Cr, Fe and Co too low in energy beside many of their compounds, so one that has been made can seem unstable, most of all where that element is among its competing phases.", "r²SCAN can give a metal moments that are too large, or that the real one lacks, and can choose the wrong order."], "values": {"unscreened_plasma_energy_of_free_electrons_eV": 4.28, "least_unscreened_plasma_energy_over_polarisations_eV": 4.19, "polarisation_of_plasmon_and_onset": "none, as they are those of the mean ε", "lowest_plasmon_eV": 14.11, "interband_onset_eV": null, "reflectance_percent": {"450 nm": 57, "550 nm": 61, "633 nm": 60, "650 nm": 60}, "permittivity_at_633_nm": {"ε1": 4.7, "ε2": 35}, "dip_in_reflectance": {"wavelength_nm": 420, "reflectance_percent": 53}, "interband_ε2": {"0.5 eV": 29, "0.75 eV": 29, "1 eV": 27, "1.25 eV": 29, "1.5 eV": 34, "2 eV": 34, "3 eV": 21, "5 eV": 8.9}, "colour_CIELAB": {"L*": 82, "a*": -2, "b*": 3, "C*": 4}, "sunlight_absorbed_by_an_opaque_piece_percent": 41, "daylight_through_a_10_nm_film_percent": 14, "width_of_hyperbolic_range_eV": 0.0, "absorption_of_a_small_sphere_in_water_um2_per_um3": {"400 to 700 nm": 10, "700 to 1350 nm": 3.5}, "mean_interband_ε2_from_800_to_2500_nm": 29}, "structure": {"cell": {"a": 3.577, "c": 3.811}, "sites": [["Ti", "1a", 0, 0, 0], ["Fe", "2e", 0, 0.5, 0.5], ["Ni", "1c", 0.5, 0.5, 0]], "relaxed_in": "r²SCAN", "starting_structure": "a calculated one from the Alexandria database"}, "ground_state": {"method": "r²SCAN", "program": "dft", "energy_above_hull_meV_per_atom": 116, "magnetic_order": "ferrimagnetic"}, "notes_on_the_results": {"notes": ["The free electrons' plasma energy is 4.28 eV (4.3 across c and 4.2 along c). The mean ε₁ first rises through zero at 0.74 eV, but with an ε₂ of 33 that is too damped to count as a plasmon. The lowest zero that is sharp, or has little loss, is the plasmon at 14.11 eV.", "Up to 8 eV, the mean ε₂ of the transitions between bands has a local peak of 35 at 1.9 eV. It is already over 1 at 0.3 eV, the lowest energy that is looked at, so no onset is given. A clear window, in which it stays under 1 just above the plasmon, is looked for only where the plasmon lies under 5 eV.", "The absorption of a small sphere of it in water has no strong, clear peak between 0.5 and 5 eV, but rises to 55 μm² per μm³ by 5 eV. The sphere's plasmon needs ε₁ near −3.5 and a small ε₂.", "From 2.16 eV to 2.32 eV, ε₁ is negative for one polarisation and positive for another, and that is the widest of several such stretches. But to count as hyperbolic it has to be larger in size than ε₂ in both, and no such range is 0.05 eV wide. Within that stretch it comes nearest at 2.26 eV, where ε is −2.0 + 30i across c and 2.0 + 30i along c."]}, "run_times": {"this_property": ["r²SCAN single point with independent-particle optics (4 atoms, 4,056 k-points, 2,028-point k-mesh for the optics, 70 bands, k·p interpolation between the k-points, spin-polarised): 4.0 min on 4 vCPUs (Intel Xeon)."]}}